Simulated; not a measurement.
{"material": "amorphous Ge₂₂Te₇₈ oxide", "nominal_atomic_percent": {"Ge": 7.33, "O": 66.67, "Te": 26.0}, "how_its_cells_were_made": "The learned potential PET-MAD-S 1.6 cooled 6 melts of about 100 atoms (starting temperature 2800 to 3100 K) at 61 to 67 K/ps, with its pressure corrected to DFT's, to 45% of their starting temperature, and then to 300 K in a few ps. VASP, in r²SCAN+rVV10 without spin, then relaxed each glass's atoms and volume at 0 K. Springs kept the hot anions from pairing. So fast a quench leaves more disorder than a real glass has, and the composition may really crystallise or unmix.", "cell": "Number 6 of 6. One cell's values scatter about the glass's.", "atoms_in_the_cell": {"Ge": 7, "O": 66, "Te": 26}, "structure": {"method": "A learned potential's quench, last relaxed in r²SCAN+rVV10 by our DFT code.", "cubic_cell_side_angstrom": 11.401, "positions_angstrom": {"Ge": [[1.74, 4.16, 7.53], [0.86, 4.77, 1.03], [8.11, 7.55, 5.33], [0.29, 2.42, 10.56], [4.15, 11.3, 0.1], [2.15, 1.67, 1.91], [10.46, 1.75, 2.14]], "O": [[3.76, 1.32, 1.01], [8.25, 4.85, 1.51], [11.12, 4.28, 2.27], [3.4, 4.28, 8.24], [9.42, 5.34, 9.87], [1.17, 0.51, 5.23], [3.93, 9.62, 6.99], [7.44, 1.72, 10.02], [6.41, 5.88, 8.81], [0.3, 4.95, 8.16], [9.99, 0.01, 2.09], [9.66, 7.3, 4.62], [9.74, 0.31, 5.4], [7.39, 0.85, 7.37], [1.29, 7.84, 4.69], [7.49, 10.91, 3.37], [7.42, 6.34, 6.48], [0.58, 1.84, 2.96], [1.57, 11.37, 1.49], [3.08, 2.5, 3.22], [9.01, 2.34, 2.93], [0.9, 0.72, 10.3], [10.28, 2.58, 9.39], [1.08, 8.86, 10.78], [2.92, 10.05, 3.71], [2.08, 5.45, 6.27], [8.32, 8.75, 6.58], [4.55, 0.85, 6.94], [0.19, 6.38, 0.46], [5.14, 4.56, 1.55], [1.89, 7.98, 7.21], [3.85, 9.87, 1.14], [9.96, 8.83, 1.88], [8.63, 10.7, 10.08], [1.55, 2.86, 0.68], [3.87, 1.88, 9.62], [11.13, 0.78, 7.47], [3.2, 10.91, 10.06], [8.07, 3.58, 8.43], [9.66, 8.27, 10.68], [1.53, 2.69, 6.55], [8.92, 4.78, 4.1], [1.58, 2.77, 9.2], [7.01, 7.61, 10.63], [4.41, 6.28, 10.68], [5.37, 1.25, 4.03], [5.99, 8.39, 7.91], [0.16, 5.44, 4.55], [6.22, 10.48, 5.67], [10.39, 2.05, 0.42], [2.47, 5.42, 1.48], [3.54, 8.46, 9.34], [11.01, 9.52, 6.17], [4.11, 3.46, 5.48], [0.36, 9.97, 3.6], [4.52, 7.51, 5.29], [4.53, 7.13, 2.52], [5.98, 5.07, 4.22], [6.73, 3.29, 6.28], [10.98, 9.8, 8.75], [5.77, 11.15, 10.83], [0.3, 4.3, 10.75], [7.03, 7.79, 3.94], [5.43, 3.89, 10.08], [1.99, 6.21, 9.81], [7.52, 9.68, 0.95]], "Te": [[9.87, 10.67, 7.2], [8.84, 3.48, 10.19], [5.5, 10.7, 7.46], [11.29, 1.74, 5.78], [3.96, 5.21, 2.77], [5.56, 4.74, 6.0], [3.7, 1.71, 4.91], [7.72, 3.83, 2.91], [0.64, 6.7, 6.09], [10.85, 9.87, 10.61], [11.26, 6.08, 9.86], [6.62, 2.33, 8.2], [7.53, 7.4, 8.22], [8.34, 8.03, 0.68], [7.09, 0.62, 4.76], [1.38, 9.8, 5.3], [9.77, 10.01, 3.33], [3.54, 3.73, 10.08], [6.18, 5.69, 10.73], [2.11, 9.68, 2.04], [10.28, 5.87, 3.23], [7.59, 0.14, 11.35], [3.77, 7.76, 7.52], [2.77, 7.58, 10.82], [5.19, 8.41, 3.84], [2.31, 0.83, 8.97]]}}, "density": {"method": "The volume that VASP's r²SCAN+rVV10 gave after the learned potential's quench.", "known_error": "It was 4% from the measured density (root mean square) in 45 oxide glasses and dense films.", "g_per_cm3": 5.47}, "thermal_conductivity": {"method": "Calculated by the harmonic theory of Allen and Feldman, in r²SCAN+rVV10 without spin, by our plane-wave PAW DFT code. That relaxed the cell's atoms again at its volume, to 0.003 eV/Å, and found its force constants by perturbation theory, at 500 eV and Γ. They were interpolated to 4×4×4 wavevectors, with the long-ranged forces of the Born charges. A mode's diffusivity sums its couplings to the others by the heat flux, and we gave that sum's delta function a Gaussian's standard deviation of 0.97 meV, which is four spacings of the lower half of the modes. The modes have Bose–Einstein statistics, and the structure is frozen at every temperature. Anharmonicity, the long free paths of sound waves, any electrons' heat and a film's interfaces are left out.", "known_error": "It usually reads low, and it failed its check on films. For about 55 bulk oxide glasses at room temperature, it gave a median 0.8 of the measured value, and 0.65 to 1.1 for eight in ten. About a quarter of those were measured as diffusivities, which we multiplied by our own heat capacities. For 19 oxide and nitride films the median was 0.8 too, but that range was 0.5 to 1.6, and it predicted the changes between one laboratory's films no better than assuming none. In–Zn and In–Ga–Zn oxides read 0.45 to 0.75, and no oxide of Hf or Zr could be checked. Other temperatures are nearly unchecked, and the cold values can be much lower still, as Si₃N₄'s was at 100 K.", "at_300_k_w_per_m_k": 0.546, "along_x_y_and_z_at_300_k_w_per_m_k": [0.567, 0.56, 0.51], "by_temperature_w_per_m_k": {"100 K": 0.311, "150 K": 0.402, "200 K": 0.466, "250 K": 0.512, "300 K": 0.546, "400 K": 0.589, "500 K": 0.614, "600 K": 0.629}}, "dielectric_response": {"method": "Perturbation theory in r²SCAN+rVV10 by our DFT code, on a shifted 2×2×2 mesh, with the ions' part from the harmonic modes at Γ. One soft mode can dominate that part in a cell.", "known_error": "These weren't themselves checked against measurements. In 356 oxide cells both constants were a median 2% above those of a method in VASP, whose static constant erred by about 25% against measured oxides. That one was 1.6 to 1.8 times too high for five of nine films with much La or Zr, and only 0.4 to 0.6 of the four highest measured constants, those of Nb₂O₅, SrTa₂O₆, LaLuO₃ and a bismuth borate.", "electronic_dielectric_constant": 4.4, "static_dielectric_constant": 21.3, "mean_born_charges_e": {"Ge": 3.91, "O": -2.16, "Te": 4.42}}, "run_times": ["r²SCAN+rVV10 relaxation, perturbation theory with a field and Allen–Feldman sums in our DFT code (99 atoms): 821 s on 16 vCPUs (AMD EPYC)."]}